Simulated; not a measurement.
{"material": "amorphous SiO₂/largely crystalline HfO₂ with an oxide layer of 75% Na and 25% Sn", "family": "dipole layers between amorphous silica and largely crystalline hafnia", "design": {"dopant": "Sn", "codopant": "Na", "share": 75}, "added_cations_1e14_per_cm2": {"Na": 5.44, "Sn": 1.81}, "method": "Learned potentials made this structure. NEP89 quenched the two films, and PET-MAD relaxed them, and then, with every mass set to 25 u, melted the middle of the stack at 5000 K, held it at 3200 K for 4.5 ps, cooled it to 1400 K in 9 ps and then to 100 K, and relaxed it. r²SCAN at 500 eV (PAW, Γ point, dipole correction) then relaxed it for up to 12 steps, towards 0.12 eV/Å. Atoms tagged 0 stayed where the potentials put them, and those tagged 2 moved as one body. The undoped stacks' and crystalline oxides' values were calculated beforehand in the DFT code, with the same PAW files. A threshold shift is the vacuum step of a blank, which is the same stack with a layer of HfO₂, less this stack's.", "check_against_measurements": "This method missed its check: for six elements, differences between mean shifts were 0.32 V off, where 0.25 was allowed and predicting no change gives 0.44. That supports a large change's direction, and not its size. The other quantities are unchecked. No measured shift was compared for Na. No measured shift was compared for Sn.", "limits": "There is no silicon channel, gate metal or fixed charge, and the layer was put at the interface by hand. The potentials have no explicit long-range electrostatics. PET-MAD's energies favour large dipoles more than r²SCAN's do, so it probably exaggerates differences between layers. The slab's free faces can set its gap. The melt's height is fixed by an assumed volume for each oxide, which the added thickness mostly repeats.", "note": "This is one small glass. Its step scatters from glass to glass by 0.6 to 1.2 V, depending on the layer, so only the mean of many is a prediction. A state's shares are as the DFT code divides it among the atoms, and another division would give other shares.", "zero_of_the_shifts": "The blank only adds HfO₂ to HfO₂, which should shift nothing, yet its vacuum step lies 0.26 ± 0.05 V from that of the stack with no layer, for an unknown cause. So the zero of these shifts is unsure by about that much, and those from the blank were mostly more negative than the measured ones.", "threshold_shift_of_all_cells_V": {"mean": -1.238, "standard_error": 0.077, "cells": 121, "mean_from_the_stack_with_no_layer": -0.966}, "r2SCAN": {"vacuum_step_hafnia_less_silica_eV": -0.851, "slab_gap_eV": 3.386, "highest_filled_state_shares": {"O": 0.94, "Si": 0.04, "Hf": 0.0, "Na": 0.01, "Sn": 0.0}, "lowest_empty_state_shares": {"O": 0.59, "Si": 0.05, "Hf": 0.03, "Na": 0.08, "Sn": 0.26}, "threshold_shift_V": -0.425, "largest_force_left_eV_per_angstrom": 0.256, "dopants": {"Na": {"effective_coordination_number": 4.12, "oxygen_bond_angstrom": 2.366, "share_of_its_oxygens_on_Si": 0.55, "share_of_its_oxygens_on_Hf": 0.59}, "Sn": {"effective_coordination_number": 4.64, "oxygen_bond_angstrom": 2.014, "share_of_its_oxygens_on_Si": 0.62, "share_of_its_oxygens_on_Hf": 0.25}}, "Si_O_Si_bridges": 42, "oxygens_on_one_Si": 12, "O_O_bonds": 0}, "structure_from_the_learned_potentials": {"cell_angstrom": [10.5, 10.5, 29.0], "elements": "O O O O O O Si O Si Si Si O O O O O Si Si Si O O O O O O Si Si Si O O O Si O O O O Si O O O O Si O O O O Si Si O O Si Si O O Si O O O O O Si Si Si Si O O O Si O O O Si O O Hf O O Hf Hf Hf O O O Hf O O O O Hf O O O Hf O O Hf O O O O Hf O Hf O O Hf O O O O O O Hf Hf Hf O Hf Hf O O O Hf Hf O Hf O O O Hf O Hf O O O O O O O O Hf Hf O O Hf O Na O O O Na O Na Na O Na Sn Na O Sn", "tags": "010001100100101110101101100111011110100001101111011100001100000110101010222211121121122122122121222111221222211122111111122211121211212121222211111111111111111", "positions_angstrom": [[2.609, 7.785, 8.533], [8.632, 8.441, 11.922], [5.663, 5.964, 8.75], [4.306, 8.141, 6.585], [8.296, 1.01, 6.422], [0.301, 7.344, 10.677], [9.056, 2.335, 11.155], [8.242, 5.737, 7.745], [5.286, 4.387, 8.684], [9.722, 4.572, 13.069], [10.488, 8.053, 6.699], [6.395, 3.799, 7.675], [8.95, 2.118, 17.693], [2.153, 3.563, 5.965], [5.372, 3.736, 10.176], [1.217, 9.676, 9.877], [2.204, 4.454, 11.918], [8.825, 5.439, 6.259], [1.161, 8.095, 9.435], [3.838, 4.085, 8.022], [5.148, 1.114, 10.596], [3.073, 5.811, 12.134], [0.274, 1.742, 6.255], [7.526, 2.298, 10.635], [0.392, 6.636, 16.282], [6.728, 1.001, 6.752], [0.624, 3.317, 6.499], [1.775, 7.17, 15.662], [8.02, 6.888, 9.948], [9.91, 0.923, 10.988], [6.477, 1.127, 8.38], [5.886, 0.142, 9.513], [0.816, 4.488, 12.74], [6.985, 9.816, 10.398], [5.888, 2.582, 12.663], [6.797, 8.0, 7.769], [0.866, 3.314, 9.564], [1.538, 8.068, 6.181], [9.853, 0.628, 8.449], [2.889, 5.972, 6.51], [6.051, 10.086, 6.328], [3.65, 6.281, 13.623], [1.439, 1.781, 9.607], [4.785, 4.361, 5.605], [2.937, 7.297, 16.766], [1.88, 4.299, 10.33], [1.617, 10.012, 16.065], [0.371, 0.564, 9.719], [9.567, 6.902, 5.961], [9.882, 3.37, 10.208], [7.553, 9.666, 11.94], [9.176, 7.093, 11.11], [9.976, 4.324, 5.929], [4.895, 9.647, 8.65], [7.15, 6.618, 8.562], [6.222, 2.207, 5.768], [2.267, 6.1, 14.553], [4.145, 7.756, 13.769], [7.487, 4.775, 5.496], [0.604, 3.731, 8.054], [3.409, 4.463, 6.488], [5.507, 8.925, 7.331], [6.265, 3.812, 6.054], [5.965, 2.492, 11.028], [4.748, 5.138, 14.065], [0.049, 7.833, 8.351], [9.474, 4.558, 14.62], [2.859, 7.511, 6.95], [9.148, 5.819, 12.129], [9.984, 9.557, 6.35], [8.158, 0.527, 12.674], [9.77, 0.587, 6.842], [8.868, 3.659, 21.49], [1.876, 8.91, 21.497], [7.119, 10.324, 21.975], [3.619, 1.264, 23.504], [7.136, 2.244, 19.481], [3.741, 1.761, 16.927], [1.891, 3.427, 19.291], [5.37, 2.411, 23.078], [0.357, 0.491, 15.871], [3.642, 4.781, 19.838], [3.624, 8.955, 23.455], [0.043, 0.895, 18.07], [6.238, 9.584, 12.954], [1.872, 6.188, 21.687], [7.122, 6.514, 23.499], [0.051, 4.801, 19.82], [7.12, 5.073, 21.974], [1.871, 3.66, 21.493], [5.563, 10.082, 17.684], [5.374, 3.657, 21.491], [3.62, 10.323, 21.979], [7.094, 7.602, 19.775], [8.87, 8.908, 21.493], [7.074, 6.188, 18.388], [0.122, 6.514, 23.502], [5.369, 0.936, 21.69], [7.121, 1.265, 23.5], [8.873, 10.04, 17.822], [10.408, 6.03, 18.145], [1.839, 5.004, 17.945], [8.87, 2.411, 23.075], [3.622, 3.706, 23.449], [4.877, 1.48, 14.76], [1.873, 7.659, 23.079], [1.871, 0.938, 21.689], [0.12, 1.266, 23.502], [3.623, 6.512, 23.5], [0.266, 7.578, 19.354], [8.738, 4.812, 17.882], [1.421, 8.685, 15.12], [0.121, 10.325, 21.978], [3.621, 5.073, 21.973], [8.846, 8.751, 19.374], [1.713, 2.065, 17.653], [5.434, 3.386, 19.288], [3.751, 6.051, 18.164], [5.441, 4.876, 17.897], [5.684, 2.278, 17.418], [3.695, 2.397, 18.997], [5.372, 7.66, 23.075], [1.871, 2.411, 23.077], [0.12, 8.956, 23.453], [5.36, 8.883, 19.295], [3.485, 7.53, 19.458], [7.129, 4.803, 19.878], [8.871, 0.935, 21.687], [1.945, 8.856, 19.453], [5.369, 8.908, 21.491], [7.145, 0.851, 17.856], [7.135, 10.1, 19.76], [5.372, 6.185, 21.685], [0.136, 2.304, 19.599], [7.118, 8.957, 23.45], [3.109, 0.07, 15.984], [7.121, 3.708, 23.451], [3.606, 10.025, 19.835], [0.118, 3.707, 23.449], [0.121, 5.075, 21.975], [8.872, 7.66, 23.078], [8.872, 6.187, 21.688], [0.121, 10.118, 19.829], [8.876, 3.379, 19.382], [3.009, 3.153, 12.476], [9.695, 1.4, 14.246], [5.461, 7.356, 17.832], [3.251, 3.233, 15.71], [9.122, 3.065, 12.604], [8.122, 3.542, 16.04], [1.388, 9.633, 17.657], [4.133, 9.262, 12.258], [1.168, 4.233, 15.528], [7.605, 0.94, 15.62], [9.433, 8.631, 16.023], [4.274, 3.228, 13.984], [4.66, 8.67, 15.881], [8.708, 7.325, 17.837], [6.576, 0.854, 13.967]]}, "structure_after_r2SCAN": {"cell_angstrom": [10.5, 10.5, 29.0], "elements": "O O O O O O Si O Si Si Si O O O O O Si Si Si O O O O O O Si Si Si O O O Si O O O O Si O O O O Si O O O O Si Si O O Si Si O O Si O O O O O Si Si Si Si O O O Si O O O Si O O Hf O O Hf Hf Hf O O O Hf O O O O Hf O O O Hf O O Hf O O O O Hf O Hf O O Hf O O O O O O Hf Hf Hf O Hf Hf O O O Hf Hf O Hf O O O Hf O Hf O O O O O O O O Hf Hf O O Hf O Na O O O Na O Na Na O Na Sn Na O Sn", "tags": "010001100100101110101101100111011110100001101111011100001100000110101010222211121121122122122121222111221222211122111111122211121211212121222211111111111111111", "positions_angstrom": [[2.609, 7.785, 8.533], [8.676, 8.439, 11.877], [5.663, 5.964, 8.75], [4.306, 8.141, 6.585], [8.296, 1.01, 6.422], [0.322, 7.311, 10.663], [9.052, 2.324, 11.113], [8.242, 5.737, 7.745], [5.286, 4.387, 8.684], [9.716, 4.552, 13.024], [10.488, 8.053, 6.699], [6.395, 3.799, 7.675], [8.652, 2.324, 17.444], [2.153, 3.563, 5.965], [5.364, 3.75, 10.168], [1.204, 9.666, 9.872], [2.182, 4.456, 11.85], [8.825, 5.439, 6.259], [1.169, 8.087, 9.435], [3.838, 4.085, 8.022], [5.202, 1.123, 10.625], [3.022, 5.814, 12.102], [0.274, 1.742, 6.255], [7.536, 2.316, 10.563], [0.07, 6.855, 15.996], [6.728, 1.001, 6.752], [0.624, 3.317, 6.499], [1.496, 7.333, 15.428], [8.024, 6.869, 9.943], [9.911, 0.92, 10.979], [6.477, 1.127, 8.38], [5.891, 0.136, 9.517], [0.805, 4.434, 12.697], [7.024, 9.794, 10.327], [5.96, 2.719, 12.637], [6.797, 8.0, 7.769], [0.872, 3.302, 9.552], [1.538, 8.068, 6.181], [9.853, 0.628, 8.449], [2.889, 5.972, 6.51], [6.051, 10.086, 6.328], [3.551, 6.26, 13.609], [1.449, 1.772, 9.6], [4.785, 4.361, 5.605], [2.566, 7.549, 16.617], [1.861, 4.341, 10.266], [1.326, 10.141, 15.832], [0.374, 0.559, 9.718], [9.567, 6.902, 5.961], [9.892, 3.356, 10.185], [7.546, 9.611, 11.876], [9.197, 7.08, 11.089], [9.976, 4.324, 5.929], [4.895, 9.647, 8.65], [7.15, 6.618, 8.562], [6.222, 2.207, 5.768], [2.095, 6.181, 14.461], [4.086, 7.72, 13.779], [7.487, 4.775, 5.496], [0.604, 3.731, 8.054], [3.409, 4.463, 6.488], [5.507, 8.925, 7.331], [6.265, 3.812, 6.054], [5.996, 2.528, 11.008], [4.537, 5.038, 14.105], [0.049, 7.833, 8.351], [9.463, 4.473, 14.579], [2.859, 7.511, 6.95], [9.158, 5.824, 12.126], [9.984, 9.557, 6.35], [8.092, 0.515, 12.592], [9.77, 0.587, 6.842], [8.545, 3.884, 21.217], [1.552, 9.135, 21.224], [6.796, 10.548, 21.703], [3.296, 1.489, 23.232], [6.851, 2.473, 19.263], [3.53, 1.664, 17.008], [1.594, 3.611, 19.057], [5.047, 2.636, 22.805], [0.095, 0.659, 15.651], [3.321, 5.001, 19.573], [3.301, 9.18, 23.183], [-0.255, 1.074, 17.829], [6.24, 9.456, 12.871], [1.549, 6.413, 21.415], [6.798, 6.739, 23.227], [-0.25, 5.01, 19.534], [6.797, 5.298, 21.701], [1.548, 3.885, 21.22], [5.086, 10.472, 17.485], [5.051, 3.882, 21.218], [3.297, 10.548, 21.706], [6.789, 7.823, 19.519], [8.547, 9.133, 21.221], [6.756, 6.432, 18.126], [-0.201, 6.739, 23.229], [5.046, 1.161, 21.417], [6.798, 1.49, 23.227], [8.552, 10.244, 17.566], [10.086, 6.217, 17.836], [1.548, 5.158, 17.659], [8.547, 2.636, 22.802], [3.299, 3.93, 23.177], [4.521, 1.093, 14.083], [1.55, 7.884, 22.807], [1.548, 1.162, 21.416], [-0.203, 1.49, 23.23], [3.3, 6.737, 23.228], [-0.062, 7.75, 19.078], [8.41, 5.028, 17.614], [1.176, 8.841, 14.827], [-0.202, 10.55, 21.705], [3.298, 5.298, 21.701], [8.549, 8.944, 19.099], [1.493, 2.151, 17.522], [5.155, 3.639, 19.038], [3.434, 6.271, 17.935], [5.123, 5.14, 17.636], [5.409, 2.532, 17.207], [3.438, 2.577, 18.921], [5.048, 7.885, 22.803], [1.548, 2.636, 22.805], [-0.203, 9.181, 23.18], [5.02, 9.126, 19.052], [3.194, 7.728, 19.259], [6.811, 5.038, 19.608], [8.548, 1.16, 21.415], [1.619, 9.002, 19.192], [5.046, 9.133, 21.218], [6.86, 1.101, 17.649], [6.798, 10.314, 19.462], [5.048, 6.41, 21.412], [-0.178, 2.51, 19.347], [6.795, 9.181, 23.177], [2.834, 0.13, 15.833], [6.798, 3.932, 23.179], [3.249, 10.244, 19.531], [-0.205, 3.932, 23.176], [-0.202, 5.3, 21.702], [8.548, 7.885, 22.806], [8.549, 6.412, 21.415], [-0.195, 10.31, 19.565], [8.585, 3.603, 19.119], [2.99, 3.132, 12.318], [9.344, 1.792, 14.358], [5.143, 7.644, 17.588], [3.168, 3.008, 15.588], [9.063, 3.089, 12.536], [7.719, 3.793, 15.792], [1.007, 9.754, 17.407], [3.875, 9.628, 12.812], [1.167, 4.198, 15.42], [7.251, 1.182, 15.458], [9.139, 8.846, 15.713], [4.162, 3.087, 13.884], [4.395, 8.846, 15.75], [8.394, 7.539, 17.552], [6.435, 0.832, 13.734]]}, "run_times": ["melt and quench of 2 cells with the learned potential PET-MAD, 64 runs (159 atoms): 3,221 to 5,228 s each on 4 vCPUs (AMD EPYC, Intel Xeon).", "r²SCAN relaxation, 124 runs (159 atoms): 97 to 925 s each on 16 vCPUs (AMD EPYC, Intel Xeon).", "HSE06 single point, 4 runs (159 atoms): 355 to 766 s each on 16 vCPUs (AMD EPYC, Intel Xeon)."]}